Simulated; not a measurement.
{"material": "amorphous SiO₂/largely crystalline HfO₂ with an oxide layer of 50% Nb and 50% Sc", "family": "dipole layers between amorphous silica and largely crystalline hafnia", "design": {"dopant": "Sc", "codopant": "Nb", "share": 50}, "added_cations_1e14_per_cm2": {"Nb": 3.63, "Sc": 3.63}, "method": "Learned potentials made this structure. NEP89 quenched the two films, and PET-MAD relaxed them, and then, with every mass set to 25 u, melted the middle of the stack at 5000 K, held it at 3200 K for 4.5 ps, cooled it to 1400 K in 9 ps and then to 100 K, and relaxed it. r²SCAN at 500 eV (PAW, Γ point, dipole correction) then relaxed it for up to 12 steps, towards 0.12 eV/Å. Atoms tagged 0 stayed where the potentials put them, and those tagged 2 moved as one body. The undoped stacks' and crystalline oxides' values were calculated beforehand in the DFT code, with the same PAW files. A threshold shift is the vacuum step of a blank, which is the same stack with a layer of HfO₂, less this stack's.", "check_against_measurements": "This method missed its check: for six elements, differences between mean shifts were 0.32 V off, where 0.25 was allowed and predicting no change gives 0.44. That supports a large change's direction, and not its size. The other quantities are unchecked. No measured shift was compared for Nb. Measured with Sc alone, in other stacks: −0.05 V for a whole film of its oxide, with fixed charge taken out (Adachi et al., ECS Transactions 11(4), 157, 2007).", "limits": "There is no silicon channel, gate metal or fixed charge, and the layer was put at the interface by hand. The potentials have no explicit long-range electrostatics. PET-MAD's energies favour large dipoles more than r²SCAN's do, so it probably exaggerates differences between layers. The slab's free faces can set its gap. The melt's height is fixed by an assumed volume for each oxide, which the added thickness mostly repeats.", "note": "This is one small glass. Its step scatters from glass to glass by 0.6 to 1.2 V, depending on the layer, so only the mean of many is a prediction. A state's shares are as the DFT code divides it among the atoms, and another division would give other shares.", "zero_of_the_shifts": "The blank only adds HfO₂ to HfO₂, which should shift nothing, yet its vacuum step lies 0.26 ± 0.05 V from that of the stack with no layer, for an unknown cause. So the zero of these shifts is unsure by about that much, and those from the blank were mostly more negative than the measured ones. This layer's mean shift is negative from the blank and positive from the stack with no layer, so the calculation doesn't show which way it moves a threshold.", "threshold_shift_of_all_cells_V": {"mean": -0.1, "standard_error": 0.065, "cells": 128, "mean_from_the_stack_with_no_layer": 0.164}, "r2SCAN": {"vacuum_step_hafnia_less_silica_eV": -1.997, "slab_gap_eV": 3.161, "highest_filled_state_shares": {"O": 0.94, "Si": 0.03, "Hf": 0.0, "Nb": 0.0, "Sc": 0.02}, "lowest_empty_state_shares": {"O": 0.33, "Si": 0.0, "Hf": 0.05, "Nb": 0.61, "Sc": 0.01}, "threshold_shift_V": 0.404, "largest_force_left_eV_per_angstrom": 0.118, "dopants": {"Nb": {"effective_coordination_number": 5.65, "oxygen_bond_angstrom": 1.976, "share_of_its_oxygens_on_Si": 0.0, "share_of_its_oxygens_on_Hf": 0.72}, "Sc": {"effective_coordination_number": 4.56, "oxygen_bond_angstrom": 2.057, "share_of_its_oxygens_on_Si": 0.31, "share_of_its_oxygens_on_Hf": 0.5}}, "Si_O_Si_bridges": 45, "oxygens_on_one_Si": 6, "O_O_bonds": 0}, "structure_from_the_learned_potentials": {"cell_angstrom": [10.5, 10.5, 29.0], "elements": "O O O Si O O Si O O Si Si Si O O Si Si O Si O Si O Si Si Si O O Si O Si O O O Si Si O O Si O O Si O O Si O O O O O O O O O O Si O Si Si O O Si O O O O O O O O Si O O O O O O O Hf Hf Hf Hf Hf Hf O Hf O Hf O O O O Hf O Hf O O O Hf O O Hf O O O O O O Hf Hf O O O O Hf Hf O O O O O O O O O O Hf O O O O O Hf Hf Hf Hf O Hf O Hf O O O O O Hf Nb O Sc Sc O O O O O O Nb O O O O O Sc Nb O Nb Sc O O O", "tags": "100100001000001110111101111100100010100001000010111100110001100001110101211222212111111212221122221122111111212121212111212221212211222212121221111111111111111111111111", "positions_angstrom": [[3.925, 4.551, 11.857], [1.394, 6.51, 7.327], [8.62, 4.161, 5.07], [0.455, 6.344, 10.827], [8.257, 10.079, 8.609], [5.277, 7.773, 5.541], [3.845, 8.242, 6.109], [9.301, 0.424, 6.508], [5.244, 8.438, 9.91], [4.896, 7.31, 8.82], [1.675, 0.043, 8.695], [8.517, 4.153, 8.197], [9.757, 8.275, 7.241], [2.667, 0.768, 7.658], [8.269, 9.984, 10.23], [6.976, 2.197, 10.946], [5.9, 2.705, 12.074], [6.628, 7.547, 6.395], [4.351, 6.009, 9.627], [3.444, 0.863, 10.978], [4.154, 1.855, 9.873], [7.357, 5.153, 13.689], [4.367, 3.67, 6.112], [4.899, 8.603, 11.486], [9.704, 10.056, 11.1], [10.299, 4.893, 11.133], [8.743, 4.475, 11.077], [3.064, 1.61, 12.343], [2.022, 5.938, 5.944], [6.277, 7.185, 7.962], [8.056, 8.439, 10.797], [3.202, 4.806, 5.978], [3.911, 0.792, 6.647], [8.727, 9.536, 7.159], [6.49, 2.68, 9.461], [3.847, 7.892, 7.713], [9.298, 8.637, 11.888], [3.892, 2.138, 5.689], [4.679, 3.568, 7.702], [0.535, 7.675, 8.047], [0.061, 2.708, 6.238], [8.404, 2.904, 11.275], [7.195, 4.681, 5.74], [7.486, 8.92, 6.327], [1.434, 8.998, 8.291], [0.747, 5.16, 5.227], [7.706, 6.52, 14.482], [3.81, 9.864, 5.867], [0.021, 7.02, 9.428], [7.232, 0.591, 10.849], [4.945, 10.057, 14.708], [4.404, 3.067, 14.285], [7.202, 4.192, 7.278], [10.064, 4.243, 5.889], [7.985, 5.325, 12.204], [3.592, 5.948, 11.092], [5.148, 2.332, 8.63], [7.341, 6.294, 5.679], [0.371, 0.977, 8.494], [4.938, 3.776, 12.892], [2.196, 0.161, 10.202], [2.702, 7.331, 5.355], [9.688, 4.899, 7.34], [8.979, 2.593, 8.314], [5.714, 4.137, 5.262], [2.011, 6.025, 10.835], [5.763, 5.049, 13.483], [8.25, 4.888, 9.591], [9.943, 1.676, 7.362], [3.92, 7.339, 11.865], [5.21, 1.019, 7.643], [4.309, 10.102, 11.563], [10.029, 0.968, 23.93], [7.972, 8.41, 16.017], [8.484, 10.044, 18.302], [1.28, 3.361, 21.915], [3.032, 4.778, 22.396], [1.279, 2.116, 23.502], [8.285, 7.36, 23.506], [4.518, 5.638, 19.322], [6.531, 4.779, 22.395], [7.898, 3.51, 16.455], [10.158, 7.432, 20.038], [8.441, 8.591, 19.794], [8.527, 1.976, 18.053], [1.581, 8.388, 19.78], [3.808, 5.755, 17.448], [8.291, 8.61, 21.923], [6.439, 5.054, 16.615], [1.281, 5.889, 22.115], [10.032, 10.024, 22.408], [1.283, 8.61, 21.922], [1.271, 3.395, 19.709], [8.333, 7.188, 18.339], [10.035, 8.657, 23.885], [3.031, 8.658, 23.878], [8.281, 2.113, 23.5], [3.029, 3.411, 23.871], [3.042, 4.469, 20.289], [6.731, 7.048, 17.004], [10.03, 3.409, 23.876], [4.78, 0.64, 22.112], [3.368, 9.15, 17.978], [6.486, 4.602, 20.291], [6.592, 9.599, 20.201], [3.387, 7.29, 19.936], [4.738, 8.909, 19.547], [2.003, 6.308, 16.576], [4.782, 5.893, 22.107], [4.667, 0.764, 18.762], [6.528, 3.41, 23.866], [2.705, 1.928, 19.686], [3.029, 10.027, 22.405], [4.675, 2.519, 19.974], [3.036, 6.216, 23.924], [9.93, 3.282, 16.039], [8.283, 0.636, 22.116], [10.029, 4.652, 20.235], [1.334, 7.098, 18.285], [9.946, 9.956, 20.305], [3.03, 0.97, 23.927], [5.763, 7.176, 18.87], [1.278, 0.638, 22.118], [4.778, 3.366, 21.912], [6.53, 10.027, 22.404], [6.659, 1.922, 19.789], [6.532, 6.216, 23.923], [0.895, 1.837, 17.862], [8.286, 3.361, 21.914], [8.283, 5.889, 22.112], [6.689, 0.722, 18.063], [8.158, 3.407, 19.778], [4.779, 2.116, 23.496], [4.784, 7.362, 23.502], [10.031, 6.214, 23.928], [10.032, 4.776, 22.4], [10.036, 2.109, 20.08], [1.282, 7.361, 23.507], [3.109, 2.456, 17.02], [6.533, 8.658, 23.876], [4.854, 3.726, 18.492], [4.782, 8.615, 21.92], [6.528, 0.97, 23.925], [10.041, 5.994, 18.529], [9.981, 0.745, 18.789], [2.322, 4.563, 15.597], [4.467, 3.938, 16.478], [9.34, 7.52, 15.009], [1.576, 1.938, 14.772], [5.814, 9.374, 17.484], [7.886, 3.88, 14.503], [8.856, 8.809, 13.444], [6.389, 2.127, 16.665], [10.422, 7.436, 11.94], [2.747, 0.669, 18.002], [2.737, 7.878, 15.613], [10.43, 6.408, 16.291], [3.017, 9.826, 20.337], [1.087, 10.044, 18.454], [6.094, 8.481, 12.524], [3.435, 1.288, 14.229], [4.181, 9.029, 16.109], [1.07, 4.525, 18.064], [1.248, 3.049, 16.149], [6.696, 8.685, 14.272], [2.987, 0.19, 16.139], [8.536, 4.544, 18.146], [5.421, 7.626, 15.555]]}, "structure_after_r2SCAN": {"cell_angstrom": [10.5, 10.5, 29.0], "elements": "O O O Si O O Si O O Si Si Si O O Si Si O Si O Si O Si Si Si O O Si O Si O O O Si Si O O Si O O Si O O Si O O O O O O O O O O Si O Si Si O O Si O O O O O O O O Si O O O O O O O Hf Hf Hf Hf Hf Hf O Hf O Hf O O O O Hf O Hf O O O Hf O O Hf O O O O O O Hf Hf O O O O Hf Hf O O O O O O O O O O Hf O O O O O Hf Hf Hf Hf O Hf O Hf O O O O O Hf Nb O Sc Sc O O O O O O Nb O O O O O Sc Nb O Nb Sc O O O", "tags": "100100001000001110111101111100100010100001000010111100110001100001110101211222212111111212221122221122111111212121212111212221212211222212121221111111111111111111111111", "positions_angstrom": [[3.95, 4.648, 11.864], [1.394, 6.51, 7.327], [8.62, 4.161, 5.07], [0.487, 6.416, 10.849], [8.257, 10.079, 8.609], [5.277, 7.773, 5.541], [3.845, 8.242, 6.109], [9.301, 0.424, 6.508], [5.28, 8.437, 9.912], [4.896, 7.31, 8.82], [1.675, 0.043, 8.695], [8.517, 4.153, 8.197], [9.757, 8.275, 7.241], [2.667, 0.768, 7.658], [8.29, 10.06, 10.205], [7.014, 2.285, 10.932], [5.942, 2.832, 12.042], [6.628, 7.547, 6.395], [4.33, 6.034, 9.636], [3.459, 0.88, 10.95], [4.158, 1.88, 9.859], [7.478, 5.231, 13.637], [4.367, 3.67, 6.112], [4.977, 8.662, 11.49], [9.777, 10.116, 10.975], [10.373, 4.94, 11.1], [8.808, 4.559, 11.057], [3.079, 1.672, 12.282], [2.022, 5.938, 5.944], [6.277, 7.185, 7.962], [8.079, 8.517, 10.773], [3.202, 4.806, 5.978], [3.911, 0.792, 6.647], [8.727, 9.536, 7.159], [6.505, 2.697, 9.441], [3.847, 7.892, 7.713], [9.351, 8.739, 11.797], [3.892, 2.138, 5.689], [4.679, 3.568, 7.702], [0.535, 7.675, 8.047], [0.061, 2.708, 6.238], [8.433, 3.004, 11.279], [7.195, 4.681, 5.74], [7.486, 8.92, 6.327], [1.434, 8.998, 8.291], [0.747, 5.16, 5.227], [8.008, 6.393, 14.66], [3.81, 9.864, 5.867], [0.032, 7.062, 9.45], [7.297, 0.676, 10.882], [5.054, 10.468, 14.567], [4.506, 3.304, 14.238], [7.202, 4.192, 7.278], [10.064, 4.243, 5.889], [8.15, 5.493, 12.189], [3.626, 6.045, 11.118], [5.148, 2.332, 8.63], [7.341, 6.294, 5.679], [0.371, 0.977, 8.494], [5.049, 3.964, 12.846], [2.21, 0.156, 10.198], [2.702, 7.331, 5.355], [9.688, 4.899, 7.34], [8.979, 2.593, 8.314], [5.714, 4.137, 5.262], [2.046, 6.191, 10.923], [5.887, 5.27, 13.354], [8.271, 4.929, 9.579], [9.943, 1.676, 7.362], [4.025, 7.397, 11.911], [5.21, 1.019, 7.643], [4.356, 10.148, 11.526], [10.161, 1.519, 23.697], [8.104, 8.672, 15.736], [8.626, 10.492, 18.021], [1.412, 3.912, 21.681], [3.165, 5.33, 22.162], [1.412, 2.667, 23.269], [8.418, 7.912, 23.272], [4.704, 6.054, 19.083], [6.664, 5.331, 22.162], [7.991, 3.804, 16.272], [10.313, 8.004, 19.743], [8.575, 9.079, 19.532], [8.58, 2.431, 17.872], [1.786, 8.782, 19.556], [3.946, 6.028, 17.225], [8.423, 9.161, 21.69], [6.48, 5.257, 16.423], [1.414, 6.44, 21.882], [10.165, 10.576, 22.175], [1.416, 9.162, 21.689], [1.399, 3.92, 19.511], [8.427, 7.619, 18.143], [10.168, 9.208, 23.652], [3.163, 9.21, 23.645], [8.413, 2.665, 23.267], [3.162, 3.962, 23.637], [3.139, 4.983, 20.066], [6.956, 7.239, 16.681], [10.162, 3.961, 23.642], [4.913, 1.192, 21.878], [3.452, 9.505, 17.835], [6.658, 5.208, 20.047], [6.735, 10.105, 19.934], [3.612, 7.72, 19.783], [4.888, 9.328, 19.326], [2.181, 6.629, 16.399], [4.915, 6.444, 21.874], [4.744, 1.179, 18.637], [6.661, 3.961, 23.633], [2.734, 2.384, 19.484], [3.162, 10.578, 22.171], [4.726, 2.892, 19.837], [3.168, 6.767, 23.69], [10.004, 3.712, 15.811], [8.416, 1.188, 21.883], [10.155, 5.193, 20.007], [1.584, 7.366, 18.18], [9.975, 10.531, 20.1], [3.163, 1.522, 23.693], [5.845, 7.617, 18.464], [1.411, 1.19, 21.884], [4.911, 3.918, 21.679], [6.663, 10.579, 22.17], [6.758, 2.434, 19.664], [6.665, 6.768, 23.69], [0.971, 2.137, 17.543], [8.419, 3.912, 21.681], [8.416, 6.441, 21.878], [6.78, 1.153, 17.966], [8.261, 3.923, 19.549], [4.912, 2.667, 23.263], [4.916, 7.914, 23.268], [10.164, 6.766, 23.694], [10.165, 5.327, 22.167], [10.158, 2.651, 19.801], [1.415, 7.913, 23.273], [3.194, 2.799, 16.842], [6.666, 9.21, 23.642], [4.963, 4.083, 18.388], [4.914, 9.166, 21.686], [6.661, 1.521, 23.691], [10.17, 6.487, 18.282], [10.087, 1.216, 18.57], [2.329, 4.946, 15.309], [4.661, 4.154, 16.336], [9.469, 7.738, 14.761], [1.617, 2.247, 14.617], [5.871, 9.928, 17.27], [7.812, 3.804, 14.294], [8.883, 9.057, 13.311], [6.396, 2.504, 16.553], [10.423, 7.504, 11.972], [2.822, 1.049, 17.856], [2.934, 8.218, 15.482], [10.597, 6.897, 16.182], [3.156, 10.301, 20.108], [1.185, 10.43, 18.324], [6.176, 8.623, 12.54], [3.474, 1.561, 14.16], [4.327, 9.405, 15.991], [1.163, 4.884, 17.794], [1.314, 3.443, 15.918], [6.796, 9.296, 14.165], [3.059, 0.501, 16.01], [8.65, 5.015, 17.885], [5.621, 8.042, 15.412]]}, "run_times": ["melt and quench of 2 cells with the learned potential PET-MAD, 64 runs (168 atoms): 2,104 to 5,550 s each on 4 vCPUs (AMD EPYC, Intel Xeon).", "r²SCAN relaxation, 128 runs (168 atoms): 101 to 1,248 s each on 16 vCPUs (AMD EPYC, Intel Xeon).", "HSE06 single point, 4 runs (168 atoms): 422 to 907 s each on 16 vCPUs (AMD EPYC, Intel Xeon)."]}